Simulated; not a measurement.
{"formula": "PdAg4Au", "space_group": "C2/m", "property": "plasma frequency and Fermi velocity", "method": {"name": "r²SCAN", "program": "The DFT code and BoltzTraP2 26.3.1", "known_error": "In our tests on 28 metals, its plasma frequencies missed the measured ones by 13% in the median and were mostly too high, most of all in the magnets Fe and FeSn, at 1.7 and 2.6 times the measured."}, "notes": ["BoltzTraP2 interpolated the bands from 4228 irreducible k-points. The sums over the Fermi surface are at 300 K, without spin–orbit coupling. The plasma frequency is Drude's, unscreened. All electrons are taken to have one mean free path λ, which isn't calculated. Correlations that make electrons heavier are left out."], "structure": {"cell": {"a": 9.056, "b": 4.098, "c": 5.729, "beta": 107.83}, "sites": [["Pd", "2a", 0, 0, 0], ["Ag", "4i", 0.3333, 0, 0.164], ["Ag", "4i", 0.335, 0, 0.6702], ["Au", "2c", 0, 0, 0.5]], "relaxed_in": "r²SCAN", "starting_structure": "a calculated one from the Alexandria database"}, "values": {"plasma_frequency_eV": 6.97, "rms_fermi_velocity_1e5_m_per_s": 11.2, "resistivity_times_mean_free_path_1e-16_ohm_m2": 11.6, "lowest_plasma_frequency_eV": 6.52, "highest_plasma_frequency_eV": 7.62, "resistivity_times_mean_free_path_along_best_axis_1e-16_ohm_m2": 9.91, "resistivity_times_mean_free_path_along_worst_axis_1e-16_ohm_m2": 13.2}, "ground_state": {"method": "r²SCAN", "program": "dft", "energy_above_hull_meV_per_atom": 0, "magnetic_order": "none"}, "notes_on_the_results": {"notes": ["The plasma frequency is 7.62 eV at 3° from [10−1], 6.73 at 24° from [101] and 6.52 along b, with a root mean square of 6.97. On their own k-mesh, these sums have 0.25 states per eV and atom at the Fermi level.", "The resistivity times λ is 9.91 × 10⁻¹⁶ Ω m² at 10° from [10−1], 12.4 at 17° from [101] and 13.2 along b, with a harmonic mean of 11.6."]}, "run_times": {"this_property": ["r²SCAN single point with band energies (6 atoms, 450 k-points, bands at 216 k-points): 24 s on 4 vCPUs (AMD EPYC).", "r²SCAN single point with band energies, 10 runs (6 atoms, 450 k-points): from 11 s (bands at 320 k-points) to 17 s (bands at 1,057 k-points) on 16 vCPUs (AMD EPYC), summing to 2.3 min.", "BoltzTraP2, band interpolation and Boltzmann transport, 3 runs (6 atoms, 4 bands): from 9 s (216 irreducible k-points) to 22 s (1,700 irreducible k-points) on 4 vCPUs (AMD EPYC), summing to 41 s.", "BoltzTraP2, band interpolation and Boltzmann transport (6 atoms, 4 bands, 4,228 irreducible k-points): 59 s on 32 vCPUs (AMD EPYC).", "Together these used 72 vCPU-minutes."]}}